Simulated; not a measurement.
{"formula": "Ca5NpN5", "space_group": "C2/m", "property": "effective masses", "method": {"name": "r²SCAN without spin–orbit coupling or phonons, as the bare bands' conductivity masses, averaged over each edge's carriers at 300 K", "program": "The DFT code and BoltzTraP2 26.3.1"}, "notes": ["A carrier's mass is the harmonic mean over directions.", "The distance to the next band is the least at one k-point, among the states within 0.1 eV of the edge.", "The masses are averaged over magnetic domains.", "The moments are held in their order, which a real crystal may have lost at 300 K. Another order, even of nearly the same energy, can halve or double a heavy mass.", "In reality an actinide's 5f bands are much changed by spin–orbit coupling and by correlation, which are left out, so the figures for any edge that is made of them are only a rough guide.", "The remaining notes are on the crystal's structure and ground state.", "A partly filled 5f shell has several states in r²SCAN, and a calculation can end in one that is up to 0.1 eV per atom above the lowest, with another gap and another ranking of the magnetic orders.", "The ground state's moments on neptunium are the spins alone, without the orbital moments that spin–orbit coupling brings. The real moments on neptunium, and their order, may be quite different, or they may vanish.", "r²SCAN puts the filled 5f levels of neptunium too high and the empty ones too low, so the real gap may be much wider than r²SCAN's.", "With spin–orbit coupling a gap in r²SCAN is usually too narrow, so it needn't be nearer the real one than the gap without.", "r²SCAN can choose the wrong magnetic order, or give one to a crystal that really has none."], "caution": "Some of these results are doubtful; see the notes after them.", "values": {"electron_mass_mₑ": 5.6, "electron_masses_by_direction_mₑ": {"along b": 2.9, "at 3° from c": 8.2, "at 3° from the normal to the bc plane": 16}, "electron_density_of_states_mass_mₑ": 6.6, "effective_density_of_conduction_states_at_300_K_per_cm3": 4.3e+20, "distance_to_the_next_conduction_band_of_its_spin_eV": 0.02, "hole_mass_mₑ": 7.6, "hole_masses_by_direction_mₑ": {"at 15° from c": 4.7, "along b": 8.0, "at 15° from the normal to the bc plane": 17}, "hole_density_of_states_mass_mₑ": 11, "effective_density_of_valence_states_at_300_K_per_cm3": 9.4e+20, "distance_to_the_next_valence_band_of_its_spin_eV": 0.37}, "structure": {"cell": {"a": 11.051, "b": 4.901, "c": 6.895, "beta": 108.8}, "sites": [["Ca", "2a", 0, 0, 0], ["Ca", "4i", 0.319, 0, 0.1767], ["Ca", "4i", 0.3298, 0, 0.6542], ["Np", "2c", 0, 0, 0.5], ["N", "2d", 0, 0.5, 0.5], ["N", "4i", 0.1411, 0, 0.3495], ["N", "4i", 0.1505, 0, 0.8005]], "relaxed_in": "r²SCAN", "starting_structure": "a calculated one from the Alexandria database"}, "ground_state": {"method": "r²SCAN", "program": "dft", "energy_above_hull_meV_per_atom": 11, "magnetic_order": "antiferromagnetic"}, "notes_on_the_results": {"notes": ["Spin–orbit coupling, which is left out, takes much of r²SCAN's gap, so the real masses may be far from these, and even several times lighter.", "The magnetic cell is twice as large as the crystal's primitive cell. That folds the bands, so the next band can be the same one, brought from another wavevector."], "on_the_method": {"known_error": "We have no test on magnets or on bands as narrow as its electrons' and holes', whose masses depend strongly on the functional, and whose real carriers often hop as small polarons."}}, "run_times": {"this_property": ["r²SCAN single point with band energies, 5 runs (22 atoms, 120 k-points, spin-polarised): from 2.4 min (bands at 82 k-points) to 6.3 min (bands at 320 k-points) on 16 vCPUs (Intel Xeon), summing to 21 min.", "BoltzTraP2, band interpolation and Boltzmann transport (22 atoms, 18 bands, 497 irreducible k-points): 10 s on 4 vCPUs (AMD EPYC).", "Together these used 5.6 vCPU-hours."]}}